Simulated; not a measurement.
{"formula": "RbCu2VS4", "space_group": "Ama2", "property": "relaxed structure and ground state", "method": {"name": "vdW-DF-cx", "program": "VASP 6.6.1", "in_general": "The crystal is relaxed with density functional theory in VASP, a plane-wave PAW code, using vdW-DF-cx, a nonlocal van der Waals functional, with spin. DFT starts from a learned potential's guess (PET-MAD or PET-OMat) where that lies near the starting structure, and from the starting structure too where the guess goes far. A few collinear magnetic orders are tried wherever a moment survives, and the relaxation keeps the starting symmetry unless such an order lowers it. All this is at 0 K, for perfectly ordered crystals, without zero-point energy, spin–orbit coupling or a Hubbard U. VASP gives the energies, forces and stresses, and our own optimiser moves the atoms and the cell, with the stress corrected for the finite cutoff."}, "values": {"volume_Å3_per_atom": 22.05, "density_g_per_cm3": 3.69, "formation_energy_eV_per_atom": -0.864, "band_gap_eV": 1.11, "least_direct_gap_eV": 1.23, "magnetic_order": "none"}, "structure": {"cell": {"a": 7.286, "b": 18.074, "c": 5.359}, "sites": [["Rb", "4b", 0.25, 0.1826, 0], ["Cu", "4a", 0, 0, 0.2645], ["Cu", "4b", 0.25, 0.3939, 0.2451], ["V", "4b", 0.25, 0.3919, 0.7456], ["S", "4b", 0.25, 0.2954, 0.5092], ["S", "4b", 0.25, 0.4931, 0.5085], ["S", "8c", 0.0045, 0.392, 0.9817]], "relaxed_in": "vdW-DF-cx", "starting_structure": "a measured one from the Crystallography Open Database", "before_relaxation": {"space_group": "Ama2", "cell": {"a": 7.382, "b": 18.187, "c": 5.413}, "sites": [["Rb", "4b", 0.25, 0.1822, 0], ["Cu", "4a", 0, 0, 0.2703], ["Cu", "4b", 0.25, 0.3943, 0.2479], ["V", "4b", 0.25, 0.3911, 0.7486], ["S", "4b", 0.25, 0.296, 0.5118], ["S", "4b", 0.25, 0.4924, 0.5159], ["S", "8c", 0.0076, 0.3908, 0.9807]]}}, "measured": ["Measured at an unlisted temperature: a = 7.382 Å, b = 18.187 Å and c = 5.413 Å (Tillinski et al., Acta Crystallographica C, 2001; COD 2011900). The relaxed volume is 2.9% smaller. In the measured cell, the relaxed fractional coordinates put every atom within 0.04 Å of its measured place."], "notes_on_the_results": {"notes": ["Relaxed RbCu₂VS₄: space group Ama2, 16 atoms in the primitive cell, 22.05 Å³ per atom, 3.69 g/cm³", "Neighbours: Rb has 9 S at 3.33 to 3.67 Å [2 more S at 4.19 Å]. Cu1 and Cu2 have 4 S at 2.27 to 2.28 Å and 2 V at 2.67 to 2.68 Å [CuS₄ tetrahedron, angles 103 to 118°]. V has 4 S (1 at 2.16, 2 at 2.19 and 1 at 2.23 Å) and 4 Cu (2 at 2.67 and 2 at 2.68 Å) [VS₄ tetrahedron]. S1 has 1 V at 2.16 Å, 1 Cu at 2.27 Å (V–S–Cu 74°) and 4 Rb (1 at 3.33, 1 at 3.41 and 2 at 3.67 Å). S2 has 1 V at 2.23 Å, 3 Cu at 2.28 Å and 1 Rb at 3.43 Å. S3 has 1 V at 2.19 Å, 2 Cu at 2.27 and 2.28 Å and 2 Rb at 3.45 and 3.60 Å. The shortest Cu–Cu distance is 3.64 Å.", "Formation energy: −0.864 eV per atom, from bcc Rb (space group Im-3m), fcc Cu (space group Fm-3m), bcc V (space group Im-3m) and orthorhombic S₈ (space group Fddd).", "Magnetism: no moments survive from a start with parallel spins.", "Band gap (vdW-DF-cx): 1.11 eV, indirect, from the zone-boundary point k = (0, 0.5, 0.5) to Γ. The least direct gap is 1.23 eV, at the zone-boundary point k = (0, 0.5, 0.5). Here k is in the reciprocal axes of the conventional cell."]}, "run_times": {"this_calculation": ["VASP, vdW-DF-cx single point, 2 runs (16 atoms): 78 s (20 k-points, spin-polarised, light settings) and 2.2 min (72 k-points) on 32 vCPUs (AMD EPYC).", "The learned potential PET-OMat, finite-difference Hessian to precondition DFT's relaxation (16 atoms): 11 s on 4 vCPUs (AMD EPYC).", "VASP, vdW-DF-cx relaxation (16 atoms, 20 k-points, 4 steps): 4.2 min on 32 vCPUs (AMD EPYC).", "VASP, vdW-DF-cx single point with band energies (16 atoms, 36 k-points, bands at 113 k-points): 4.1 min on 32 vCPUs (AMD EPYC).", "Together these used 6.3 vCPU-hours."]}}